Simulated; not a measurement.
{"formula": "Ni2In", "space_group": "P6_3/mmc", "property": "core-level shift in X-ray photoemission", "of": {"line": "In 3d", "reference": "indium, in space group 139"}, "method": {"name": "r²SCAN without spin–orbit coupling, with a core electron lifted to the Fermi level on one atom in a supercell of 48 atoms, and the valence electrons relaxed (ΔSCF). Our own script subtracts the reference crystal's result", "program": "VASP 6.6.1", "known_error": "In our tests on 43 lines of metals it missed the measured shifts by 0.3 eV on average, and Pd's and Pt's in intermetallics were about 0.6 too high."}, "notes": ["A positive shift is a higher binding energy than the reference's. The initial-state part is from the level's depth in the ground state, and the screening part is positive where the hole is screened less well than in the reference. Satellites, vibrations and surfaces are left out.", "The level's depth is from the crystal's own cell, and the screening part from two runs of the supercell with the same settings, with the hole and without. There the hole's atom is a species of its own, and the others may have softer PAW files.", "The reference was calculated at its measured structure.", "The remaining notes are on the crystal's structure and ground state.", "A real form can lie above another if it is made at high pressure or temperature. DFT can also misrank two forms, as r²SCAN puts rutile above anatase, and hcp Co above bcc."], "caution": "The crystal's structure or ground state is in some doubt; see the notes after the results.", "values": {"binding_energy_from_the_fermi_level_eV": 443.24, "binding_energy_shift_eV": -0.66, "initial_state_part_eV": -0.69, "screening_part_eV": 0.03, "counted_from": "the Fermi level", "reference_counted_from": "the Fermi level"}, "structure": {"cell": {"a": 4.263, "c": 5.187}, "sites": [["Ni", "2a", 0, 0, 0], ["Ni", "2c", "1/3", "2/3", 0.25], ["In", "2d", "1/3", "2/3", 0.75]], "relaxed_in": "r²SCAN", "starting_structure": "a measured one from the Crystallography Open Database"}, "ground_state": {"method": "r²SCAN", "program": "our DFT code", "energy_above_hull_meV_per_atom": 138, "magnetic_order": "none"}, "notes_on_the_results": {"notes": ["The remaining notes are on the crystal's structure and ground state.", "Another structure of this formula, one from OQMD in space group Cm, lies 65 meV per atom below the crystal."]}, "run_times": {"this_property": ["VASP, r²SCAN ground state with its core levels, 2 runs: 42 s (1 atom, 20×20×20 k-mesh) and 1.7 min (6 atoms, 1,440 k-points) on 16 vCPUs (AMD EPYC).", "VASP, r²SCAN ΔSCF core-level binding energy from a ground state and a core-hole run, 2 runs: 4.8 min (27 atoms, 75 k-points) and 7.5 min (48 atoms, 48 k-points) on 16 vCPUs (AMD EPYC).", "Together these used 3.9 vCPU-hours.", "Its runs, timed or not, include those on its reference."]}}